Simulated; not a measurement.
{"formula": "MoS2", "space_group": "P6_3/mmc", "property": "point defect", "of": {"defect": "Sn on Mo's site"}, "method": {"name": "r²SCAN+rVV10 supercell at one k-point, searched from several starting structures in PBEsol, corrected for its size, and set against HSE06's band edges, with the energies of the states that are stable or nearly so from a larger supercell of 114 atoms", "program": "VASP 6.6.1, with our DFT code for the band edges and the permittivity, and pydefect 0.10.1 for the correction", "known_error": "This sort of defect wasn't checked systematically, but donors' levels deeper than 0.1 eV were 0.4 eV from measured ones on average, and anion vacancies' 0.6 eV; formation energies were 0.5 eV off for Schottky and Frenkel pairs, nearly all in halides, and a like calculation of neutral oxygen vacancies was 0.8 eV off; those tests had no larger supercell."}, "notes": ["Charges from +2 to −2 were calculated, in a supercell of 54 atoms whose images lie 9.5 Å apart. There, at one mean-value k-point, away from Γ, VASP relaxed 19 defect structures with PBEsol, and then, with r²SCAN+rVV10, the best at each charge that the defect held. A relaxation stops, often at its first step in the second functional, once it is predicted to gain under 4 meV more in the first or 8 meV in the second, and that gain is counted. One that runs out of steps may have up to 50 meV left. The size correction (after Kumagai and Oba) uses a static permittivity of 5.8 to 14.8 by axis.", "Each charge's spin was chosen at a k-point that splits degenerate levels, and in PBEsol unless another came close there, so a higher one may be the true one. An electron that might trap itself beside it wasn't sought. Only the nearest neighbours are listed, so longer bonds may be left out."], "caution": "Some of these results are doubtful; see the notes after them.", "values": {"host_band_gap_eV": 1.47, "stable_charges": [0, -1, -2], "transition_levels": [{"charges": "0/-1", "above_valence_band_eV": 0.4, "below_conduction_band_eV": 1.07}, {"charges": "-1/-2", "above_valence_band_eV": 0.94, "below_conduction_band_eV": 0.53}], "formation_energy_with_fermi_level_at_valence_band_top_eV": {"+1": 3.92, "0": 3.9, "-1": 4.3, "-2": 5.24}, "formation_energy_with_fermi_level_in_mid_gap_eV": 3.56, "growth_for_these_energies": {"favours_the_defect": "most", "chemical_potentials_from_elements_at_0_K_eV": {"Sn": -1.56, "Mo": -2.97}, "in_equilibrium_with": ["solid SnS₂ from the Materials Project"]}, "unpaired_electrons": {"0": null, "-1": 1, "-2": 0}, "capture_of_a_carrier": {"charge_before": -2, "captures": "hole", "zero_phonon_line_eV": 0.94, "relaxation_energy_eV": 0.03, "mean_phonon_energy_meV": null, "huang_rhys_factor": null, "classical_barrier_to_nonradiative_capture_eV": null, "emission_peak_if_radiative_eV": 0.91, "emission_width_at_300_K_eV": 0.1}}, "structure": {"cell": {"a": 3.173, "c": 12.435}, "sites": [["Mo", "2c", "1/3", "2/3", 0.25], ["S", "4f", "1/3", "2/3", 0.6249]], "relaxed_in": "r²SCAN+rVV10", "starting_structure": "a measured one from the Crystallography Open Database"}, "ground_state": {"method": "r²SCAN+rVV10", "program": "our DFT code", "energy_above_hull_meV_per_atom": 0, "magnetic_order": "none"}, "notes_on_the_results": {"notes": ["Aligned by the mean electrostatic potential, HSE06's valence-band top lies 0.28 eV below r²SCAN+rVV10's, and its conduction-band bottom 0.18 eV above r²SCAN+rVV10's, whose gap is 1.02 eV with the supercell's settings. Unless it is said below, a deep level stays put while those edges move, so its depth changes by that edge's shift.", "With r²SCAN+rVV10, VASP also relaxed the states that are stable or nearly so in a larger supercell, of 114 atoms whose images lie 13.8 Å apart, and corrected them likewise. That changed their energies by −0.09 eV at +1, −0.03 eV at 0, −0.11 eV at −1 and −0.27 eV at −2. The results include those changes, while the structures, the relaxation that follows a capture and any other state's energy are the first cell's. Counting from the valence-band top, the first cell alone gave (0/−1) at 0.48 eV; (−1/−2) at 1.11 eV. A still larger cell might move (−1/−2) and the formation energy by up to as much again, either way.", "No positive state was found to be stable in the gap (though the crossing (+1/0) lies only 0.03 eV inside the valence band).", "At a charge of 0, with two unpaired electrons and 71% of the atoms' spin on four Mo, it has 6 S at 2.52 Å, where Mo had 6 S at 2.40 Å. At a charge of −1, with one unpaired electron and 82% of the atoms' spin on four Mo, it has 6 S at 2.50 to 2.54 Å, where Mo had 6 S at 2.40 Å. At a charge of −2, it has 6 S at 2.51 Å, where Mo had 6 S at 2.40 Å.", "At a charge of −2 the defect can capture a hole from the valence-band top, which frees 0.94 eV. The atoms then move, by 0.7 amu^½ Å in mass-weighted distance, and give 0.03 eV to phonons, so the emission peaks at 0.91 eV. They relax too little within the cell for the phonons' energy to be told from noise, but by a classical estimate the band is 0.10 eV wide at half its height at 300 K. As it came, that energy is 27 meV, for a Huang–Rhys factor of 1.3, which is only for information. The two states' parabolas cross 6.0 eV up, which is the classical barrier to capture without light. Any error in HSE06's gap passes into these energies. With so little relaxation the barrier can't be told from noise either. In our tests in GaN, this method's emission peaks were 0.15 to 0.9 eV too low.", "The spin isn't settled, since in the first supercell, with no unpaired electrons the charge of 0 lies only about 0.01 eV higher than with two.", "The functionals r²SCAN+rVV10 and HSE06 agree that this defect can turn negative (an acceptor level), and that it is stable at a charge of 0, −1 and −2. A level counts here however deep it is, and needn't dope the crystal. Of the levels that can be compared, (−1/−2) differs most: r²SCAN+rVV10 and HSE06 put it 64% and 70% of the way up their gaps, and differ by 6% of the gap. These results aren't independent: the hybrid starts from r²SCAN+rVV10's structures and spins and tries no other charge, and r²SCAN+rVV10 takes HSE06's band edges. The defect wasn't calculated in DD-RSH-CAM.", "Across a series of dopants on Mo's site in this crystal, r²SCAN+rVV10, HSE06 and DD-RSH-CAM agree on the trend of the levels that all three give as values. Among 20 dopants, 224 pairs of those levels have the same charges and lie at least 5% of the gap apart in some functional, and all three put 224 of these pairs in the same order. That leaves out any level that one of them doesn't settle, on which they may agree less. On whether a dopant can turn positive, negative, both or neither anywhere in the gap, they agree for 19 of the 20 whose stable charges all three give.", "The remaining notes are on the crystal's structure and ground state.", "At its size, the gap in r²SCAN+rVV10 is typically 20 to 40% too narrow, by our tests, and can be under half the real one."]}, "run_times": {"this_property": ["Our DFT code, r²SCAN single point, 2 runs (6 atoms): 4 s (98 k-points) and 9 s (432 k-points) on 4 vCPUs (Intel Xeon).", "Our DFT code, r²SCAN single point with band energies, 4 runs (6 atoms): from 7 s (98 k-points, bands at 8 k-points) to 11 s (98 k-points, bands at 79 k-points) on 4 vCPUs (Intel Xeon), summing to 34 s.", "Our DFT code, HSE06 single point with band energies (6 atoms, 243 k-points, bands at 4 k-points): 47 s on 16 vCPUs (Intel Xeon).", "Our DFT code, r²SCAN DFPT Γ-point phonons, permittivity and Born charges with their ground state (6 atoms, 243 k-points, further k-points of its own for the field's response): 12 s on 16 vCPUs (Intel Xeon).", "pydefect, finite-size charge corrections, 23 runs: 2 to 4 s each on 4 vCPUs (AMD EPYC), summing to 55 s.", "Its runs, timed or not, include those on the perfect crystal, and any on an element, but not those behind its hull of competing phases."]}}